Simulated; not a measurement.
{"formula": "FrCu2F6", "space_group": "I4_1/amd", "property": "band gap", "method": {"name": "HSE06, without phonons or spin–orbit coupling", "program": "dft", "known_error": "In our tests HSE06 left no gap in two magnets that are measured to have one of about 1 eV or more."}, "notes": ["The calculation keeps the crystal's symmetry, so it could miss a gap that needs orbitals or charges to order, or atoms to pair.", "The remaining notes are on the crystal's structure and ground state.", "Nearly all the compounds of Fr from which the hull is built are copies of like elements' compounds, so a missing competing phase is likelier than usual.", "Without a U, r²SCAN can turn an insulating oxide or halide with moments into a metal.", "r²SCAN can give a metal moments that are too large, or that the real one lacks, and can choose the wrong order."], "structure": {"origin_choice": 2, "cell": {"a": 7.317, "c": 10.056}, "sites": [["Fr", "4a", 0, 0.75, 0.125], ["Cu", "8d", 0, 0, 0.5], ["F", "8e", 0, 0.25, 0.1806], ["F", "16g", 0.3116, 0.5616, 0.875]], "relaxed_in": "r²SCAN", "starting_structure": "a guess, made by putting other elements into another crystal's structure, with its cell estimated from like compounds, by learned potentials and a fit to DFT's volumes"}, "values": {"band_gap_eV": 0.0}, "ground_state": {"method": "r²SCAN", "program": "dft", "energy_above_hull_meV_per_atom": 0, "band_gap_eV": 0.0, "band_gap_with_spin_orbit_eV": 0.0, "magnetic_order": "antiferromagnetic"}, "notes_on_the_results": {"notes": ["The bands touch, cross or nearly do, so any gap is under 0.05 eV.", "The band edges aren't followed once the gap has closed, so how far the bands overlap or have crossed is unknown.", "The remaining notes are on the crystal's structure and ground state.", "The starting and relaxed structures are both distorted forms of one more symmetric crystal, but about different axes of it. The given structure, and any values by direction, are those of one domain of that distortion. A mixture of domains, or warmth, could average the distortion out."]}, "run_times": {"this_property": ["HSE06 single point with band energies, 2 runs (18 atoms, 3×3×3 k-mesh, bands at 8 k-points, spin-polarised): 26 to 31 s each on 32 vCPUs (Intel Xeon).", "PBEsol+U single point, 2 runs (18 atoms, 2×2×2 k-mesh, spin-polarised): 34 to 38 s each on 4 vCPUs (Intel Xeon).", "PBEsol+U search for the lowest filling of the orbitals (18 atoms, 2×2×2 k-mesh, spin-polarised, light settings): 2.6 min on 4 vCPUs (Intel Xeon).", "Together these used 46 vCPU-minutes."]}}